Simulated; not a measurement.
{"formula": "Li2CdSiO4", "space_group": "Pmn2_1", "property": "surface energy and band edges", "of": {"face": "(1 1 0)", "termination": "Cd, with O at 0.26 Å beneath it as cut"}, "method": {"name": "r²SCAN on a slab, with HSE06 for the band edges that are marked so", "program": "dft", "known_error": "In our tests on ten faces, ionisation energies were on average 0.4 eV off in HSE06 and 0.8 in r²SCAN, and up to 1.1 and 1.7 too low (MgO), and seven faces' affinities 0.3 and 0.4 eV off on average, and up to 0.9 and 1.2; the surface energy is untested."}, "notes": ["The band edges are the crystal's own, and leave out the face's states in the gap.", "The cut breaks 9.4 Li–O (1.94 to 2.02 Å) and 4.7 Cd–O (2.17 Å) bonds per nm², for the two new faces together.", "The slab is bare and stoichiometric. A learned potential (PET-OMat) chose its cut and starting positions, from which r²SCAN relaxed it, with its middle held. A reconstruction may have been missed.", "The remaining notes are on the crystal's structure and ground state.", "The gap in r²SCAN is typically 20 to 30% too narrow, by our tests."], "values": {"surface_energy_J_per_m2": 0.84, "ionisation_energy_eV": 5.84, "electron_affinity_eV": 2.36, "ionisation_energy_hse06_eV": 6.54, "electron_affinity_hse06_eV": 1.97, "gap_at_face_eV": 3.08, "filled_surface_states_above_valence_top_eV": 0.21, "empty_surface_states_below_conduction_bottom_eV": 0.19, "tensile_surface_stress_averaged_over_directions_N_per_m": -0.3, "outer_atoms_move_out_from_slab_middle_A": {"Cd": -0.29}}, "structure": {"cell": {"a": 6.505, "b": 5.323, "c": 5.043}, "sites": [["Li", "4b", 0.2495, 0.1703, 0], ["Cd", "2a", 0, 0.3226, 0.4962], ["Si", "2a", 0, 0.6871, 0.0071], ["O", "2a", 0, 0.3854, 0.9329], ["O", "2a", 0, 0.7112, 0.3305], ["O", "4b", 0.2024, 0.8272, 0.8831]], "relaxed_in": "r²SCAN", "starting_structure": "a calculated one from the Materials Cloud three-dimensional crystals database, as copied in the data set Massive Atomic Diversity", "slab": {"atoms": 80, "thickness_A": 20.6, "surface_cell": {"a": 5.04, "b": 8.41, "gamma": 90.0}}}, "ground_state": {"method": "r²SCAN", "program": "dft", "energy_above_hull_meV_per_atom": 0, "magnetic_order": "none"}, "run_times": {"this_property": ["The learned potential PET-OMat, first guess at the structure, which DFT may not use (16 atoms): 8 s on 4 vCPUs (AMD EPYC).", "The learned potential PET-OMat, screening and relaxations of candidate slabs, 3 runs (at most 128 atoms): from 2.6 min (1 face) to 11 min (13 faces) on 16 vCPUs (AMD EPYC), summing to 17 min.", "r²SCAN relaxation in a fixed cell, 6 runs (cell with vacuum): from 17 s (32 atoms, 12 k-points, 5 steps) to 2.3 min (128 atoms, 8 k-points, 5 steps) on 16 vCPUs (Intel Xeon), summing to 5.2 min.", "r²SCAN single point, 7 runs: from 14 s (16 atoms, 72 k-points) to 2.3 min (48 atoms, 16 k-points, cell with vacuum) on 4 vCPUs (Intel Xeon), summing to 6.4 min.", "r²SCAN single point, 5 runs (cell with vacuum): from 17 s (80 atoms, 3 k-points) to 68 s (128 atoms, 8 k-points) on 16 vCPUs (Intel Xeon), summing to 3.5 min.", "r²SCAN single point with band energies, 3 runs (cell with vacuum): from 37 s (48 atoms, 16 k-points, bands at 22 k-points) to 4.3 min (128 atoms, 8 k-points, bands at 18 k-points) on 16 vCPUs (Intel Xeon), summing to 6.7 min.", "r²SCAN single point with band energies, 2 runs (16 atoms, bands at 1 k-point): 16 s (54 k-points) and 18 s (36 k-points) on 4 vCPUs (Intel Xeon).", "HSE06 single point with band energies (16 atoms, 36 k-points, bands at 3 k-points): 16 s on 16 vCPUs (Intel Xeon).", "HSE06 single point, 3 runs (cell with vacuum): from 16 s (32 atoms, 6 k-points) to 2.1 min (48 atoms, 6 k-points) on 16 vCPUs, summing to 3.5 min.", "Together these used 10 vCPU-hours.", "These runs were for 3 cuts of its faces together."]}}